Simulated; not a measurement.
{"formula": "BiMg2MnO6", "space_group": "Cmcm", "property": "electric field gradients and quadrupole couplings", "method": {"name": "r²SCAN+U (U = 1.7 eV on Mn)", "program": "dft", "known_error": "In our tests on 74 crystals, none a known magnet or with a U, 83 quadrupole couplings lay typically 10% from the measured ones, but small ones can be far off, and in four salts with nearly degenerate d orbitals Fe's Mössbauer splittings were mostly 1.6 to 3 times too large."}, "notes": ["The gradients are for atoms at rest. Vzz is the tensor's principal value of largest size. A coupling is the size of eQVzz/h, for the isotope's tabulated quadrupole moment Q (Stone, IAEA, INDC(NDS)-0833, 2021, and for Bi arXiv:2503.19488). A site's number counts its element's sites in the structure's order. The gradients are calculated with harder PAW data than usual, which can change the gradients at elements other than Bi by about a tenth.", "Spin–orbit coupling is left out, which can move the gradients at and beside Bi. In our tests it moved some heavy elements' by next to nothing, and Bi's in Bi₂Se₃ by over half.", "The gradients are those of the magnetic state, whose order, uneven filling of the orbitals or slight distortion can give a site a gradient or an asymmetry that the structure's symmetry forbids. Where it makes a site's atoms differ, the largest is given. An NQR line leaves out the hyperfine field of that order, which would split it.", "The remaining notes are on the crystal's structure and ground state.", "In our tests on oxides, the gap in r²SCAN with a U missed measured ones by 0.5 eV on average, and was about as often too wide as too narrow.", "r²SCAN+U can choose the wrong magnetic order, or give one to a crystal that really has none."], "caution": "Some of these results are doubtful; see the notes after them.", "structure": {"cell": {"a": 7.913, "b": 12.197, "c": 5.409}, "sites": [["Bi", "4c", 0, 0.0941, 0.25], ["Mg", "8g", 0.1942, 0.4104, 0.25], ["Mn", "4c", 0, 0.6965, 0.25], ["O", "8e", 0.1687, 0, 0], ["O", "8f", 0, 0.3839, 0.0082], ["O", "8g", 0.1738, 0.7729, 0.25]], "relaxed_in": "r²SCAN+U (U = 1.7 eV on Mn)", "starting_structure": "a calculated one from the Open Quantum Materials Database"}, "values": {"sites": {"Bi": {"Vzz_1e21_V_per_m2": -38.5, "asymmetry": 0.25, "Vzz_axis": "along b", "isotope": "209Bi", "quadrupole_coupling_size_MHz": 393, "highest_NQR_line_MHz": 65.2}, "Mg": {"Vzz_1e21_V_per_m2": 1.69, "asymmetry": 0.44, "isotope": "25Mg", "quadrupole_coupling_size_MHz": 8.15, "highest_NQR_line_MHz": 2.36}, "Mn": {"Vzz_1e21_V_per_m2": -0.72, "asymmetry": 0.38, "isotope": "55Mn", "quadrupole_coupling_size_MHz": 5.78, "highest_NQR_line_MHz": 1.69}, "O1": {"Vzz_1e21_V_per_m2": 5.16, "asymmetry": 0.8, "isotope": "17O", "quadrupole_coupling_size_MHz": 3.19, "highest_NQR_line_MHz": 0.872}, "O2": {"Vzz_1e21_V_per_m2": 8.06, "asymmetry": 0.07, "isotope": "17O", "quadrupole_coupling_size_MHz": 4.99, "highest_NQR_line_MHz": 1.49}, "O3": {"Vzz_1e21_V_per_m2": 7.2, "asymmetry": 0.15, "isotope": "17O", "quadrupole_coupling_size_MHz": 4.45, "highest_NQR_line_MHz": 1.33}}}, "ground_state": {"method": "r²SCAN+U", "program": "dft", "energy_above_hull_meV_per_atom": 135, "magnetic_order": "antiferromagnetic", "kind_of_order_is_decided_in_this_method": false}, "notes_on_the_results": {"notes": ["By Löwdin's projections, Bi's p orbital along the axis of Vzz holds 0.70 electrons, and the two across it 0.52 each on average. These counts move charge from anions to cations, so they compare only between sites with like neighbours, and to about 0.03 electron. In our tests an imbalance of under 0.2 electron followed the gradient poorly.", "Where the asymmetry is near 1, Vzz's sign and axis say little.", "The remaining notes are on the crystal's structure and ground state.", "The magnetic order is undecided, since the lowest states are too close to rank with confidence.", "The gap depends on the order: in r²SCAN+U and on the same k-points, another state, with a net moment of 2.0 μB per formula unit, has a gap that is 0.44 eV narrower.", "The electrons with a U may settle in several states, and this is the lowest that a search found in this cell."]}, "run_times": {"this_property": ["r²SCAN+U single point with electric field gradients (40 atoms, 96 k-points, spin-polarised, 800 eV cutoff): 2.9 min on 16 vCPUs (AMD EPYC).", "r²SCAN+U single point (40 atoms, 96 k-points, spin-polarised): 91 s on 16 vCPUs (AMD EPYC).", "Together these used 71 vCPU-minutes."]}}